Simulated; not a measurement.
{"formula": "Ca4Bi2O", "space_group": "I4/mmm", "property": "Seebeck coefficient against doping and temperature", "of": {"carriers": "electrons"}, "method": {"name": "Boltzmann equation at a constant relaxation time, on HSE06's bands with spin–orbit coupling, as our own script fitted them to its levels and r²SCAN's", "program": "The DFT code and BoltzTraP2 26.3.1", "known_error": "In our tests on 16 doped crystals with gaps under 1 eV in r²SCAN, it missed 66 measured coefficients by 20 μV/K in the median, and nine in ten by under 70. Our checks add no k-points between the lines that a note describes, so a value can occasionally be off by several times what they show, above all where many bands cross near an edge, as in a supercell."}, "notes": ["Each mass is that of one parabolic band with as many electrons and the same conductivity or Seebeck coefficient. Those are of the electrons alone, and count the undoped crystal's own among them.", "The values without an axis are for grains of all orientations side by side.", "While one sign of carrier conducts, the coefficient depends on how the relaxation time changes with energy, and not on its length. The second set of values has scattering in proportion to the density of states, which in doped crystals missed measurements by more, nearly always falling short, and sometimes had the wrong sign.", "Doping only moves the Fermi level in the static crystal's bands, which is crude at 10²¹ per cm³. Phonon drag and polarons are left out, and whether the crystal can be so doped or so heated isn't calculated.", "The remaining notes are on the crystal's structure and ground state.", "Without spin–orbit coupling, the gap in r²SCAN+rVV10 of a compound of Pb, Bi or Po can be far wider than the real one, as it is in PbTe and Bi₂Te₃.", "With spin–orbit coupling a gap in r²SCAN+rVV10 is usually too narrow, so it needn't be nearer the real one than the gap without."], "caution": "Some of these results are doubtful; see the notes after them.", "values": {"net_doping_per_cm3": [1e+18, 1e+19, 1e+20, 1e+21], "seebeck_coefficient_microvolt_per_K": {"300 K": [-335, -154, -47, null], "600 K": [-434, -243, -104, null], "900 K": [-488, -315, -161, null]}, "seebeck_coefficient_with_scattering_by_density_of_states_microvolt_per_K": {"300 K": [-284, -106, -4, null], "600 K": [-368, -177, -31, null], "900 K": [-411, -230, -66, null]}, "seebeck_coefficient_by_axis_microvolt_per_K": {"a": {"300 K": [-334, -152, -45, null], "600 K": [-431, -241, -102, null], "900 K": [-489, -313, -160, null]}, "c": {"300 K": [-352, -172, -59, null], "600 K": [-458, -267, -114, null], "900 K": [-478, -332, -164, null]}}, "conductivity_over_relaxation_time_1e18_per_ohm_m_s": {"300 K": [0.11, 1.1, 7.5, null], "600 K": [0.096, 0.93, 7.1, null], "900 K": [0.084, 0.8, 6.7, null]}, "conductivity_over_relaxation_time_by_axis_1e18_per_ohm_m_s": {"a": {"300 K": [0.16, 1.5, 9.9, null], "600 K": [0.13, 1.3, 9.4, null], "900 K": [0.11, 1.1, 8.9, null]}, "c": {"300 K": [0.027, 0.28, 2.7, null], "600 K": [0.027, 0.27, 2.5, null], "900 K": [0.027, 0.25, 2.3, null]}}, "undoped_seebeck_coefficient_microvolt_per_K": {"600 K": 6, "900 K": 27}, "undoped_seebeck_coefficient_with_scattering_by_density_of_states_microvolt_per_K": {"600 K": -173, "900 K": -81}, "undoped_seebeck_coefficient_by_axis_microvolt_per_K": {"a": {"600 K": -86, "900 K": -39}, "c": {"600 K": 444, "900 K": 321}}, "undoped_conductivity_over_relaxation_time_1e18_per_ohm_m_s": {"600 K": 0.00063, "900 K": 0.02}, "undoped_conductivity_over_relaxation_time_by_axis_1e18_per_ohm_m_s": {"a": {"600 K": 0.00078, "900 K": 0.024}, "c": {"600 K": 0.00033, "900 K": 0.011}}, "undoped_carriers_of_each_sign_per_cm3": {"600 K": 3300000000000000.0, "900 K": 1.2e+17}, "fermi_level_above_the_conduction_band_bottom_eV": {"300 K": [-0.04, 0.04, 0.21, null], "600 K": [-0.13, 0.0, 0.19, null], "900 K": [-0.26, -0.07, 0.16, null]}, "conductivity_mass_in_electron_masses": {"300 K": [0.25, 0.26, 0.38, null], "600 K": [0.29, 0.3, 0.4, null], "900 K": [0.34, 0.35, 0.42, null]}, "seebeck_mass_in_electron_masses": {"300 K": [0.29, 0.29, 0.34, null], "600 K": [0.31, 0.32, 0.4, null], "900 K": [0.38, 0.38, 0.49, null]}, "highest_power_factor_over_relaxation_time_1e10_W_per_m_K2_s": {"300 K": 4.9, "600 K": 18, "900 K": 35}, "doping_at_that_power_factor_per_cm3": {"300 K": 6e+20, "600 K": 7e+20, "900 K": 8e+20}, "seebeck_coefficient_at_that_power_factor_microvolt_per_K": {"300 K": -37, "600 K": -69, "900 K": -92}, "with_a_coefficient_of_at_least_100_microvolt_per_K": {"highest_power_factor_over_relaxation_time_1e10_W_per_m_K2_s": {"300 K": 2.6, "600 K": 7.8, "900 K": 34}, "doping_at_that_power_factor_per_cm3": {"300 K": 1e+19, "600 K": 1e+20, "900 K": 6e+20}, "seebeck_coefficient_at_that_power_factor_microvolt_per_K": {"300 K": -141, "600 K": -100, "900 K": -100}}, "gap_of_these_bands_eV": 0.87}, "structure": {"cell": {"a": 4.714, "c": 16.432}, "sites": [["Ca", "4c", 0, 0.5, 0], ["Ca", "4e", 0, 0, 0.1632], ["Bi", "4e", 0, 0, 0.3594], ["O", "2a", 0, 0, 0]], "relaxed_in": "r²SCAN+rVV10", "starting_structure": "a calculated one from the Open Quantum Materials Database"}, "ground_state": {"method": "r²SCAN+rVV10", "program": "dft", "energy_above_hull_meV_per_atom": 0, "magnetic_order": "none"}, "notes_on_the_results": {"notes": ["The bands are r²SCAN's, corrected by a fit to HSE06's own levels at 46 k-points. Near the edges the fit misses a point that is left out of it by about 5 meV, on average.", "The bands have a gap of 0.87 eV, against a gap of 0.65 eV in r²SCAN with spin–orbit coupling.", "Within 0.3 eV of their bottom, the conduction bands have minima at the zone-boundary point k = (0, 0, 1) (one valley). Here k is in the reciprocal axes of the conventional cell. Valleys with a barrier of under 15 meV between them count as one. Where two bands cross, the interpolation can make the crossing look like a valley.", "The sums count the calculated bands' states within 1.2 eV of the band edges, with BoltzTraP2's limit on the Fermi function's argument (fd._FD_XMAX) set to 60. For the second set, our script finds the mean squared velocity at each energy in bins of 0.005 meV, on up to eight randomly shifted k-meshes.", "BoltzTraP2 interpolated the bands from 280 k-points that symmetry leaves distinct, and misses further points near the edges by about 1 meV. The crystal's lattice planes lie up to 8.2 Å apart, so each k-point near a band edge was put on a line of 12 across the zone, at right angles to those planes. As a check, the sums were repeated with lines of half as many, and with a Fourier series that is smoother from one line to the next, each time with other random shifts. That changes the given tables of Seebeck coefficients and conductivities by 2% or less, with a coefficient's size taken as at least 86 μV/K and at most 500.", "The undoped crystal's own electrons and holes change the coefficient by 10 μV/K or more up to 10¹⁸ per cm³ at 900 K, and the second set's often at heavier doping and lower temperature too. Those values hang on the gap, and on giving electrons and holes the same relaxation time.", "The undoped values hang on the gap, and the coefficient above all on the assumption that electrons and holes have the same relaxation time. At 600 and 900 K the two sets disagree even in its sign, so the bands alone don't settle it. At 600 K they hold only for a perfect crystal, since a real one's defects can outnumber so few carriers. At 300 K so few carriers cross the gap that they aren't given.", "A null Seebeck coefficient at one doping is where the Fermi level would lie over 0.5 eV beyond the gap, which wasn't calculated.", "The highest power factor is sought among the dopings of 10¹⁷ to 10²¹ per cm³ that give the coefficient the carriers' own sign, and leave the Fermi level within 0.5 eV of the gap. At 300, 600 and 900 K it is still rising at one of those limits. At 300, 600 and 900 K its coefficient is under 100 μV/K in size, so the carriers' own conduction of heat would leave a poor thermoelectric.", "The remaining notes are on the crystal's structure and ground state.", "The crystal's relaxation began in space group I4mm with 7 atoms in the primitive cell, and ended within 0.03 Å of the higher symmetry of space group I4/mmm."]}, "run_times": {"this_property": ["r²SCAN single point, 2 runs (7 atoms): 4 s (75 k-points) and 6 s (243 k-points) on 4 vCPUs (AMD EPYC).", "r²SCAN single point with band energies, 3 runs (7 atoms, 75 k-points): from 5 s (bands at 12 k-points) to 10 s (bands at 6 k-points) on 4 vCPUs (AMD EPYC), summing to 23 s.", "r²SCAN+SOC single point with band energies, 4 runs (7 atoms, 75 k-points): from 11 s (bands at 23 k-points) to 16 s (bands at 48 k-points) on 16 vCPUs (AMD EPYC), summing to 51 s.", "r²SCAN+SOC single point with band energies, 2 runs (7 atoms, 75 k-points): 20 s (bands at 8 k-points) and 23 s (bands at 12 k-points) on 4 vCPUs (AMD EPYC).", "Gaussian-process model of a hybrid's correction to the bands, 3 runs: 1 s each on 4 vCPUs (Intel Xeon), summing to 3 s.", "HSE06+SOC single point with band energies, 2 runs (7 atoms, 32 k-points, light settings): 1.7 min (bands at 17 k-points) and 2.0 min (bands at 21 k-points) on 16 vCPUs (AMD EPYC).", "r²SCAN+SOC single point with band energies (7 atoms, 75 k-points, bands at 165 k-points): 51 s on 16 vCPUs (Intel Xeon).", "BoltzTraP2, band interpolation and Boltzmann transport, 3 runs (7 atoms, 8 bands): from 14 s to 27 s (both of those: 280 irreducible k-points) on 4 vCPUs (AMD EPYC), summing to 62 s.", "BoltzTraP2, band interpolation and search for valleys (7 atoms, 8 bands, 121 irreducible k-points): 7 s on 4 vCPUs (AMD EPYC).", "Together these used 96 vCPU-minutes."]}}